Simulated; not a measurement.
{"formula": "MoRh", "space_group": "Pmma", "property": "vacancy", "of": {"defect": "Rh vacancy", "charge": 0}, "method": {"name": "r²SCAN supercell, relaxed in a fixed cell", "program": "dft", "known_error": "In 25 pure metals the vacancy's energy was 0.3 eV from the measured one on average and up to 1.1 eV off; no alloy or metallic compound was checked, and of magnetic compounds only two oxides, whose O vacancies were 0.3 and 0.9 eV too high."}, "notes": ["It is in a supercell of 48 atoms that repeats every 9.5 Å.", "In the compound the chemical potential of Rh is at most its element's, and wherever it is lower, the vacancy costs less by as much."], "values": {"formation_energy_with_its_atom_put_in_its_element_eV": 3.26, "the_same_with_no_atom_moved_eV": 3.35, "element_as": "fcc Rh (space group Fm-3m)", "change_of_net_moment_muB": 0.0}, "structure": {"cell": {"a": 4.406, "b": 2.734, "c": 4.807}, "sites": [["Mo", "2e", 0.25, 0, 0.1709], ["Rh", "2f", 0.25, 0.5, 0.6738]], "relaxed_in": "r²SCAN", "starting_structure": "a calculated one from the Materials Project"}, "ground_state": {"method": "r²SCAN", "program": "dft", "energy_above_hull_meV_per_atom": 0, "magnetic_order": "none"}, "notes_on_the_results": {"notes": ["Relaxing moves the nearest atoms: 8 Mo by 0.02 Å inwards on average; 4 Rh by 0.03 Å inwards on average.", "A learned potential (PET-OMat) gave DFT its first guess, and found no other low minimum by pushing the atoms around this vacancy."]}, "run_times": {"this_property": ["The learned potential PET-OMat, relaxations of a supercell with a vacancy (47 atoms, 1 defect position): 25 s on 16 vCPUs (AMD EPYC).", "r²SCAN relaxation in a fixed cell, 2 runs (3×3×3 k-mesh, 4 steps): 1.9 min (47 atoms) and 1.9 min (48 atoms) on 16 vCPUs (AMD EPYC).", "r²SCAN single point, 4 runs (47 atoms): from 25 s (3×3×3 k-mesh) to 2.3 min (6×6×6 k-mesh) on 16 vCPUs (AMD EPYC), summing to 6.5 min.", "r²SCAN single point, 2 runs (4 atoms): 6 s (324 k-points) and 24 s (2,592 k-points) on 4 vCPUs (AMD EPYC).", "Together these used 2.9 vCPU-hours.", "Its runs, timed or not, include those on the perfect crystal, but not any shared ones behind its element's energy."]}}